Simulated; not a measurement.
{"formula": "BaPdSn4", "space_group": "Cmcm", "property": "plasma frequency and Fermi velocity", "method": {"name": "r²SCAN", "program": "The DFT code and BoltzTraP2 26.3.1", "known_error": "In our tests on 28 metals, its plasma frequencies missed the measured ones by 13% in the median and were mostly too high, most of all in the magnets Fe and FeSn, at 1.7 and 2.6 times the measured."}, "notes": ["BoltzTraP2 interpolated the bands from 2090 irreducible k-points. The sums over the Fermi surface are at 300 K, without spin–orbit coupling. The plasma frequency is Drude's, unscreened. All electrons are taken to have one mean free path λ, which isn't calculated. Correlations that make electrons heavier are left out.", "The remaining notes are on the crystal's structure and ground state.", "r²SCAN puts grey tin, the reference for Sn, about 0.1 eV per atom too far below white tin, the metal (against the real difference in Mehl et al., arXiv:2010.07168). So a metal's formation energy can be about 0.1 eV too high for each Sn atom, as our fit to measured intermetallics also finds, with a wide scatter. That changes its energy above the hull only where elemental Sn is a competing phase."], "values": {"plasma_frequency_eV": 4.54, "rms_fermi_velocity_1e5_m_per_s": 6.53, "resistivity_times_mean_free_path_1e-16_ohm_m2": 16.8, "lowest_plasma_frequency_eV": 4.31, "highest_plasma_frequency_eV": 4.66, "resistivity_times_mean_free_path_along_best_axis_1e-16_ohm_m2": 15.9, "resistivity_times_mean_free_path_along_worst_axis_1e-16_ohm_m2": 17.8}, "structure": {"cell": {"a": 4.695, "b": 18.532, "c": 7.409}, "sites": [["Ba", "4c", 0, 0.3835, 0.25], ["Pd", "4c", 0, 0.7145, 0.25], ["Sn", "4a", 0, 0, 0], ["Sn", "4c", 0, 0.5702, 0.25], ["Sn", "8f", 0, 0.1902, 0.0462]], "relaxed_in": "r²SCAN", "starting_structure": "a calculated one from the Alexandria database"}, "ground_state": {"method": "r²SCAN", "program": "dft", "energy_above_hull_meV_per_atom": 86, "magnetic_order": "none"}, "notes_on_the_results": {"notes": ["The plasma frequency is 4.66 eV along c, 4.63 along a and 4.31 along b, with a root mean square of 4.54. On their own k-mesh, these sums have 0.50 states per eV and atom at the Fermi level.", "The resistivity times λ is 15.9 × 10⁻¹⁶ Ω m² along c, 16.8 along a and 17.8 along b, with a harmonic mean of 16.8."]}, "run_times": {"this_property": ["r²SCAN single point with band energies, 10 runs (12 atoms, 162 k-points): from 18 s (bands at 51 k-points) to 94 s (bands at 1,045 k-points) on 16 vCPUs, summing to 8.2 min.", "BoltzTraP2, band interpolation and Boltzmann transport, 5 runs (12 atoms, 8 bands): from 5 s (51 irreducible k-points) to 27 s (2,090 irreducible k-points) on 4 vCPUs (Intel Xeon), summing to 53 s.", "Together these used 2.2 vCPU-hours."]}}